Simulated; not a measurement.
{"material": "amorphous Nb₀.₆Ta₀.₄O₂.₅ on 4H-SiC", "family": "amorphous insulators on GaN and silicon carbide", "design": {"channel": "4H-SiC", "host": "Nb", "guest": "Ta", "share": 0.4, "nitrogen": 0}, "what": "one periodic stack of amorphous Nb₀.₆Ta₀.₄O₂.₅ and 4H-SiC(0001), with two interfaces", "formula": "Nb17Ta11C120H24O82Si120", "method": "Quenched from the melt with the learned potential PET-MAD, and partly relaxed in r²SCAN with the channel's inner planes held. The barriers use this stack's line-up, HSE06 edges for the channel, and dielectric-dependent PBE0 edges for the vibrating glass. The channel is two mirrored halves, whose backs are capped with hydrogen and face each other across a gap.", "check_against_measurements": {"summary": "Barriers for holes were compared with 18 photoemission values from three groups, mostly of simple oxides on GaN. A change of insulator within one group's values was 0.63 eV off, against 1.03 eV for predicting no change, but among the metal oxides alone it was hardly better than predicting no change. Barriers for electrons failed the same check (1.6 eV off, no better than no change), and oxynitrides, the interface's own dipole and the other properties are unchecked.", "properties": {"barrier for holes": {"bar": "missed, with an error in a change of 0.63 eV, where 0.5 was allowed and predicting no change gives 1.03", "least_change_taken_as_resolved": "0.65 eV"}}, "failed": {"barrier for electrons": "an error in a change of 1.63 eV, against a bar of 0.50 and 1.60 for predicting no change"}}, "known_limit": "Against 12 measured cases on GaN and SiC, ten of this method's conduction edges were within about 0.8 eV, as often high as low. MgO's was about 3 eV too low, and that of an oxide of Al and Ti 1.5 eV too high. So a change in the barrier for electrons between insulators was no better than predicting none.", "caveats": ["By our own rule, a cell is partly crystallised if its cations' strongest Bragg peak is over half a perfect crystal's. Glassy ones have 0.15 to 0.4 of it, and some lie between.", "The hybrid's gaps of these glasses can miss those of real films by about 2 eV either way. Silica's is 9.9 eV against a measured 8.9 (Afanas'ev and Stesmans, 2000), and MgO's barriers on GaN are 2.3 eV for holes and 0.1 for electrons, against a measured 1.2 and 2.8 (Supardan and colleagues, 2019)."], "quench_ps": 13.8, "partly_crystallised": false, "strongest_bragg_peak_of_the_cations": 0.286, "barriers_ev": {"electrons": -0.283, "holes": 2.202}, "r2scan_gap_at_one_k_point_ev": 1.459, "largest_force_left_ev_angstrom": 0.645, "structure_from_learned_potential": {"lattice_angstrom": [[9.228, 5.328, 0.0], [-9.228, 5.328, 0.0], [0.0, 0.0, 47.283]], "sites_fractional": [["Si", 0.999, 0.5006, 0.5808], ["Si", 0.1651, 0.8387, 0.5802], ["Si", 0.0059, 0.006, 0.5781], ["Si", 0.1611, 0.3281, 0.5793], ["Si", 0.3353, 0.6647, 0.5811], ["Si", 0.3347, 0.1683, 0.5783], ["Si", 0.494, 0.4969, 0.5762], ["Si", 0.6661, 0.8324, 0.5794], ["Si", 0.494, 0.9996, 0.58], ["Si", 0.6624, 0.3388, 0.5798], ["Si", 0.8359, 0.6741, 0.5801], ["Si", 0.8292, 0.1689, 0.58], ["C", 0.168, 0.669, 0.5687], ["C", 0.3312, 0.0001, 0.5656], ["C", 0.1693, 0.1694, 0.5648], ["C", 0.327, 0.4984, 0.5657], ["C", 0.4995, 0.834, 0.5672], ["C", 0.4983, 0.3339, 0.5644], ["C", 0.6656, 0.6666, 0.566], ["C", 0.8327, 0.0017, 0.5675], ["C", 0.6622, 0.1683, 0.5673], ["C", 0.8339, 0.504, 0.5674], ["C", 0.0002, 0.8363, 0.5655], ["C", 0.9969, 0.3337, 0.5664], ["Si", 0.1671, 0.667, 0.5273], ["Si", 0.3327, 0.9998, 0.5261], ["Si", 0.1674, 0.1673, 0.5257], ["Si", 0.3314, 0.4996, 0.5261], ["Si", 0.4996, 0.8333, 0.5267], ["Si", 0.4997, 0.333, 0.5255], ["Si", 0.6671, 0.6669, 0.5261], ["Si", 0.833, 0.0003, 0.5267], ["Si", 0.6656, 0.167, 0.5268], ["Si", 0.8336, 0.5008, 0.5269], ["Si", 0.0003, 0.8337, 0.5261], ["Si", 0.9994, 0.3335, 0.5266], ["C", 0.1667, 0.5, 0.5131], ["C", 0.3333, 0.8333, 0.5131], ["C", 0.1667, 1.0, 0.5131], ["C", 0.3333, 0.3333, 0.5131], ["C", 0.5, 0.6667, 0.5131], ["C", 0.5, 0.1667, 0.5131], ["C", 0.6667, 0.5, 0.5131], ["C", 0.8333, 0.8333, 0.5131], ["C", 0.6667, 1.0, 0.5131], ["C", 0.8333, 0.3333, 0.5131], ["C", 0.0, 0.6667, 0.5131], ["C", 0.0, 0.1667, 0.5131], ["Si", 0.1667, 0.5, 0.4731], ["Si", 0.3333, 0.8333, 0.4731], ["Si", 0.1667, 1.0, 0.4731], ["Si", 0.3333, 0.3333, 0.4731], ["Si", 0.5, 0.6667, 0.4731], ["Si", 0.5, 0.1667, 0.4731], ["Si", 0.6667, 0.5, 0.4731], ["Si", 0.8333, 0.8333, 0.4731], ["Si", 0.6667, 1.0, 0.4731], ["Si", 0.8333, 0.3333, 0.4731], ["Si", 0.0, 0.6667, 0.4731], ["Si", 0.0, 0.1667, 0.4731], ["C", 0.1667, 0.6667, 0.4597], ["C", 0.3333, 0.0, 0.4597], ["C", 0.1667, 0.1667, 0.4597], ["C", 0.3333, 0.5, 0.4597], ["C", 0.5, 0.8333, 0.4597], ["C", 0.5, 0.3333, 0.4597], ["C", 0.6667, 0.6667, 0.4597], ["C", 0.8333, 0.0, 0.4597], ["C", 0.6667, 0.1667, 0.4597], ["C", 0.8333, 0.5, 0.4597], ["C", 0.0, 0.8333, 0.4597], ["C", 0.0, 0.3333, 0.4597], ["Si", 0.1667, 0.6667, 0.4198], ["Si", 0.3333, 0.0, 0.4198], ["Si", 0.1667, 0.1667, 0.4198], ["Si", 0.3333, 0.5, 0.4198], ["Si", 0.5, 0.8333, 0.4198], ["Si", 0.5, 0.3333, 0.4198], ["Si", 0.6667, 0.6667, 0.4198], ["Si", 0.8333, 0.0, 0.4198], ["Si", 0.6667, 0.1667, 0.4198], ["Si", 0.8333, 0.5, 0.4198], ["Si", 0.0, 0.8333, 0.4198], ["Si", 0.0, 0.3333, 0.4198], ["C", 1.0, 0.5, 0.4066], ["C", 0.1667, 0.8333, 0.4066], ["C", 0.0, 0.0, 0.4066], ["C", 0.1667, 0.3333, 0.4066], ["C", 0.3333, 0.6667, 0.4066], ["C", 0.3333, 0.1667, 0.4066], ["C", 0.5, 0.5, 0.4066], ["C", 0.6667, 0.8333, 0.4066], ["C", 0.5, 1.0, 0.4066], ["C", 0.6667, 0.3333, 0.4066], ["C", 0.8333, 0.6667, 0.4066], ["C", 0.8333, 0.1667, 0.4066], ["Si", 1.0, 0.5, 0.3666], ["Si", 0.1667, 0.8333, 0.3666], ["Si", 0.0, 0.0, 0.3666], ["Si", 0.1667, 0.3333, 0.3666], ["Si", 0.3333, 0.6667, 0.3666], ["Si", 0.3333, 0.1667, 0.3666], ["Si", 0.5, 0.5, 0.3666], ["Si", 0.6667, 0.8333, 0.3666], ["Si", 0.5, 1.0, 0.3666], ["Si", 0.6667, 0.3333, 0.3666], ["Si", 0.8333, 0.6667, 0.3666], ["Si", 0.8333, 0.1667, 0.3666], ["C", 0.1667, 0.6667, 0.3532], ["C", 0.3333, 0.0, 0.3532], ["C", 0.1667, 0.1667, 0.3532], ["C", 0.3333, 0.5, 0.3532], ["C", 0.5, 0.8333, 0.3532], ["C", 0.5, 0.3333, 0.3532], ["C", 0.6667, 0.6667, 0.3532], ["C", 0.8333, 0.0, 0.3532], ["C", 0.6667, 0.1667, 0.3532], ["C", 0.8333, 0.5, 0.3532], ["C", 0.0, 0.8333, 0.3532], ["C", 0.0, 0.3333, 0.3532], ["H", 0.1667, 0.6667, 0.3306], ["H", 0.3333, 0.0, 0.3306], ["H", 0.1667, 0.1667, 0.3306], ["H", 0.3333, 0.5, 0.3306], ["H", 0.5, 0.8333, 0.3306], ["H", 0.5, 0.3333, 0.3306], ["H", 0.6667, 0.6667, 0.3306], ["H", 0.8333, 0.0, 0.3306], ["H", 0.6667, 0.1667, 0.3306], ["H", 0.8333, 0.5, 0.3306], ["H", 0.0, 0.8333, 0.3306], ["H", 0.0, 0.3333, 0.3306], ["Si", 0.0013, 0.5041, 0.9993], ["Si", 0.164, 0.8387, 0.9986], ["Si", 0.0007, 0.0048, 0.9999], ["Si", 0.1657, 0.3401, 0.9986], ["Si", 0.3352, 0.6742, 0.9992], ["Si", 0.3366, 0.175, 0.9993], ["Si", 0.5036, 0.5046, 0.0001], ["Si", 0.6655, 0.8352, 0.0003], ["Si", 0.5025, 0.0039, 0.9996], ["Si", 0.666, 0.3354, 0.9998], ["Si", 0.8348, 0.6748, 0.9993], ["Si", 0.8341, 0.173, 1.0], ["C", 0.1669, 0.6721, 0.0124], ["C", 0.3339, 0.0042, 0.0118], ["C", 0.1679, 0.1729, 0.0123], ["C", 0.3348, 0.505, 0.0121], ["C", 0.5008, 0.8378, 0.0137], ["C", 0.5019, 0.3379, 0.0138], ["C", 0.6681, 0.6705, 0.0138], ["C", 0.8332, 0.0042, 0.0126], ["C", 0.6669, 0.1701, 0.0136], ["C", 0.8338, 0.5048, 0.0119], ["C", 0.0003, 0.8381, 0.0136], ["C", 0.0005, 0.3379, 0.0135], ["Si", 0.1666, 0.6677, 0.0526], ["Si", 0.3333, 0.0005, 0.0525], ["Si", 0.167, 0.168, 0.0526], ["Si", 0.3334, 0.5008, 0.0526], ["Si", 0.5, 0.834, 0.0532], ["Si", 0.5003, 0.334, 0.0533], ["Si", 0.667, 0.6672, 0.0533], ["Si", 0.8333, 0.0007, 0.0529], ["Si", 0.6666, 0.1671, 0.0532], ["Si", 0.8334, 0.5009, 0.0526], ["Si", 0.0, 0.8339, 0.0531], ["Si", 0.0002, 0.3341, 0.0531], ["C", 0.1667, 0.5, 0.0664], ["C", 0.3333, 0.8333, 0.0664], ["C", 0.1667, 1.0, 0.0664], ["C", 0.3333, 0.3333, 0.0664], ["C", 0.5, 0.6667, 0.0664], ["C", 0.5, 0.1667, 0.0664], ["C", 0.6667, 0.5, 0.0664], ["C", 0.8333, 0.8333, 0.0664], ["C", 0.6667, 1.0, 0.0664], ["C", 0.8333, 0.3333, 0.0664], ["C", 0.0, 0.6667, 0.0664], ["C", 0.0, 0.1667, 0.0664], ["Si", 0.1667, 0.5, 0.1065], ["Si", 0.3333, 0.8333, 0.1065], ["Si", 0.1667, 1.0, 0.1065], ["Si", 0.3333, 0.3333, 0.1065], ["Si", 0.5, 0.6667, 0.1065], ["Si", 0.5, 0.1667, 0.1065], ["Si", 0.6667, 0.5, 0.1065], ["Si", 0.8333, 0.8333, 0.1065], ["Si", 0.6667, 1.0, 0.1065], ["Si", 0.8333, 0.3333, 0.1065], ["Si", 0.0, 0.6667, 0.1065], ["Si", 0.0, 0.1667, 0.1065], ["C", 0.1667, 0.6667, 0.1198], ["C", 0.3333, 0.0, 0.1198], ["C", 0.1667, 0.1667, 0.1198], ["C", 0.3333, 0.5, 0.1198], ["C", 0.5, 0.8333, 0.1198], ["C", 0.5, 0.3333, 0.1198], ["C", 0.6667, 0.6667, 0.1198], ["C", 0.8333, 0.0, 0.1198], ["C", 0.6667, 0.1667, 0.1198], ["C", 0.8333, 0.5, 0.1198], ["C", 0.0, 0.8333, 0.1198], ["C", 0.0, 0.3333, 0.1198], ["Si", 0.1667, 0.6667, 0.1598], ["Si", 0.3333, 0.0, 0.1598], ["Si", 0.1667, 0.1667, 0.1598], ["Si", 0.3333, 0.5, 0.1598], ["Si", 0.5, 0.8333, 0.1598], ["Si", 0.5, 0.3333, 0.1598], ["Si", 0.6667, 0.6667, 0.1598], ["Si", 0.8333, 0.0, 0.1598], ["Si", 0.6667, 0.1667, 0.1598], ["Si", 0.8333, 0.5, 0.1598], ["Si", 0.0, 0.8333, 0.1598], ["Si", 0.0, 0.3333, 0.1598], ["C", 1.0, 0.5, 0.173], ["C", 0.1667, 0.8333, 0.173], ["C", 0.0, 0.0, 0.173], ["C", 0.1667, 0.3333, 0.173], ["C", 0.3333, 0.6667, 0.173], ["C", 0.3333, 0.1667, 0.173], ["C", 0.5, 0.5, 0.173], ["C", 0.6667, 0.8333, 0.173], ["C", 0.5, 1.0, 0.173], ["C", 0.6667, 0.3333, 0.173], ["C", 0.8333, 0.6667, 0.173], ["C", 0.8333, 0.1667, 0.173], ["Si", 1.0, 0.5, 0.213], ["Si", 0.1667, 0.8333, 0.213], ["Si", 0.0, 0.0, 0.213], ["Si", 0.1667, 0.3333, 0.213], ["Si", 0.3333, 0.6667, 0.213], ["Si", 0.3333, 0.1667, 0.213], ["Si", 0.5, 0.5, 0.213], ["Si", 0.6667, 0.8333, 0.213], ["Si", 0.5, 1.0, 0.213], ["Si", 0.6667, 0.3333, 0.213], ["Si", 0.8333, 0.6667, 0.213], ["Si", 0.8333, 0.1667, 0.213], ["C", 0.1667, 0.6667, 0.2263], ["C", 0.3333, 0.0, 0.2263], ["C", 0.1667, 0.1667, 0.2263], ["C", 0.3333, 0.5, 0.2263], ["C", 0.5, 0.8333, 0.2263], ["C", 0.5, 0.3333, 0.2263], ["C", 0.6667, 0.6667, 0.2263], ["C", 0.8333, 0.0, 0.2263], ["C", 0.6667, 0.1667, 0.2263], ["C", 0.8333, 0.5, 0.2263], ["C", 0.0, 0.8333, 0.2263], ["C", 0.0, 0.3333, 0.2263], ["H", 0.1667, 0.6667, 0.249], ["H", 0.3333, 0.0, 0.249], ["H", 0.1667, 0.1667, 0.249], ["H", 0.3333, 0.5, 0.249], ["H", 0.5, 0.8333, 0.249], ["H", 0.5, 0.3333, 0.249], ["H", 0.6667, 0.6667, 0.249], ["H", 0.8333, 0.0, 0.249], ["H", 0.6667, 0.1667, 0.249], ["H", 0.8333, 0.5, 0.249], ["H", 0.0, 0.8333, 0.249], ["H", 0.0, 0.3333, 0.249], ["O", 0.786, 0.3363, 0.6637], ["O", 0.1864, 0.8905, 0.8577], ["Nb", 0.1184, 0.7328, 0.6917], ["Nb", 0.3466, 0.9914, 0.6444], ["O", 0.1798, 0.016, 0.6557], ["Nb", 0.3936, 0.7872, 0.7774], ["O", 0.1555, 0.3541, 0.9644], ["O", 0.4681, 0.0496, 0.8578], ["O", 0.0796, 0.5598, 0.6998], ["O", 0.4557, 0.1867, 0.8056], ["O", 0.4077, 0.9847, 0.7625], ["Ta", 0.5083, 0.2067, 0.7666], ["O", 0.2967, 0.1866, 0.8587], ["O", 0.8211, 0.1774, 0.6146], ["O", 0.8369, 0.8271, 0.9193], ["O", 0.527, 0.1785, 0.7245], ["O", 0.6563, 0.8094, 0.6146], ["O", 0.6441, 0.3555, 0.6136], ["O", 0.4526, 0.9755, 0.6774], ["Ta", 0.6696, 0.685, 0.9374], ["O", 0.8987, 0.0937, 0.7536], ["O", 0.1329, 0.025, 0.9116], ["O", 0.6664, 0.0531, 0.8212], ["O", 0.3069, 0.3094, 0.655], ["O", 0.8322, 0.1872, 0.9655], ["Nb", 0.3232, 0.0718, 0.836], ["O", 0.4779, 0.4878, 0.6106], ["Nb", 0.4614, 0.9881, 0.7159], ["Nb", 0.0253, 0.7387, 0.8721], ["O", 0.3929, 0.7218, 0.8628], ["O", 0.6387, 0.512, 0.9196], ["O", 0.3544, 0.1998, 0.9652], ["O", 0.9935, 0.4896, 0.6155], ["Nb", 0.6878, 0.1793, 0.9366], ["O", 0.007, 0.5003, 0.9648], ["O", 0.0108, 0.0838, 0.8627], ["O", 0.3456, 0.3129, 0.9128], ["Ta", 0.1154, 0.1731, 0.6459], ["Ta", 0.8591, 0.9308, 0.8457], ["O", 0.586, 0.5387, 0.6565], ["O", 0.3498, 0.1734, 0.6126], ["O", 0.2087, 0.2692, 0.811], ["Ta", 0.0238, 0.8797, 0.9378], ["O", 0.1541, 0.5226, 0.9088], ["Nb", 0.1688, 0.2053, 0.892], ["Nb", 0.4912, 0.3322, 0.9368], ["O", 0.0237, 0.9149, 0.7506], ["O", 0.6293, 0.9581, 0.7138], ["Nb", 0.53, 0.9238, 0.8468], ["O", 0.1616, 0.8606, 0.6145], ["Nb", 0.0861, 0.1217, 0.7422], ["O", 0.6378, 0.0094, 0.9183], ["O", 0.9251, 0.9661, 0.6577], ["O", 0.3622, 0.6557, 0.6157], ["Ta", 0.1873, 0.9195, 0.7664], ["Ta", 0.4634, 0.8328, 0.9357], ["Nb", 0.5402, 0.7533, 0.7141], ["O", 0.3872, 0.7648, 0.7302], ["Ta", 0.157, 0.3859, 0.7968], ["O", 0.687, 0.8976, 0.8623], ["Nb", 0.0428, 0.3929, 0.936], ["O", 0.3433, 0.6952, 0.9651], ["O", 0.206, 0.337, 0.7557], ["O", 0.3553, 0.5828, 0.778], ["O", 0.0151, 0.7308, 0.9106], ["O", 0.1864, 0.5183, 0.8264], ["O", 0.8367, 0.6967, 0.9647], ["O", 0.9526, 0.2755, 0.7953], ["O", 0.0178, 0.2592, 0.6634], ["O", 0.0459, 0.2323, 0.9143], ["O", 0.8539, 0.7095, 0.6142], ["Nb", 0.498, 0.3488, 0.6404], ["O", 0.5165, 0.0045, 0.9647], ["O", 0.0029, 0.0006, 0.9654], ["O", 0.5975, 0.9073, 0.7732], ["O", 0.2314, 0.7875, 0.6592], ["O", 0.1933, 0.7417, 0.7713], ["O", 0.3938, 0.521, 0.7123], ["O", 0.1461, 0.847, 0.9642], ["O", 0.0434, 0.5823, 0.8623], ["O", 0.2257, 0.3885, 0.8709], ["O", 0.9524, 0.7261, 0.6735], ["O", 0.5241, 0.7401, 0.6725], ["O", 0.8802, 0.7651, 0.852], ["Nb", 0.2163, 0.5551, 0.8666], ["Ta", 0.985, 0.849, 0.6422], ["O", 0.6837, 0.203, 0.772], ["O", 0.4676, 0.9879, 0.6145], ["O", 0.4723, 0.188, 0.6592], ["O", 0.853, 0.9772, 0.8085], ["O", 0.5256, 0.7064, 0.9185], ["Ta", 0.7785, 0.0932, 0.7847], ["Nb", 0.5197, 0.6608, 0.6377], ["Nb", 0.9115, 0.3293, 0.6425], ["O", 0.2363, 0.8894, 0.7185], ["O", 0.6537, 0.3197, 0.9652], ["O", 0.1014, 0.137, 0.7059], ["O", 0.03, 0.0213, 0.6121], ["O", 0.5988, 0.6792, 0.7436], ["Ta", 0.4153, 0.4856, 0.7489], ["O", 0.5449, 0.2123, 0.9179], ["O", 0.1405, 0.3003, 0.6133], ["O", 0.8527, 0.3226, 0.9184], ["O", 0.5192, 0.3901, 0.7577], ["O", 0.3976, 0.8378, 0.815], ["O", 0.6531, 0.8186, 0.966], ["O", 0.1836, 0.9629, 0.8046], ["O", 0.3374, 0.8312, 0.9122], ["O", 0.2814, 0.1271, 0.7556], ["O", 0.5231, 0.5075, 0.9654]]}, "structure_after_r2scan": {"lattice_angstrom": [[9.228, 5.328, 0.0], [-9.228, 5.328, 0.0], [0.0, 0.0, 47.283]], "sites_fractional": [["Si", 0.0004, 0.4998, 0.5815], ["Si", 0.166, 0.8372, 0.5797], ["Si", 0.0058, 0.004, 0.5779], ["Si", 0.1632, 0.3277, 0.5792], ["Si", 0.3349, 0.6632, 0.5806], ["Si", 0.3355, 0.1663, 0.5786], ["Si", 0.4946, 0.4951, 0.5765], ["Si", 0.6658, 0.8308, 0.5802], ["Si", 0.4956, 0.9985, 0.5798], ["Si", 0.6636, 0.3373, 0.58], ["Si", 0.8361, 0.6717, 0.5799], ["Si", 0.8335, 0.1716, 0.5816], ["C", 0.1681, 0.6678, 0.5686], ["C", 0.3326, 0.9992, 0.5656], ["C", 0.1699, 0.168, 0.565], ["C", 0.3285, 0.4972, 0.5657], ["C", 0.5002, 0.8329, 0.5673], ["C", 0.499, 0.3324, 0.5647], ["C", 0.6657, 0.6654, 0.5664], ["C", 0.8329, 0.0014, 0.5683], ["C", 0.6648, 0.1677, 0.568], ["C", 0.8347, 0.5024, 0.5677], ["C", 0.0003, 0.8347, 0.5653], ["C", 0.9993, 0.3341, 0.5668], ["Si", 0.167, 0.6666, 0.5272], ["Si", 0.333, 0.9998, 0.5261], ["Si", 0.1677, 0.1671, 0.5258], ["Si", 0.3315, 0.4992, 0.526], ["Si", 0.4999, 0.8331, 0.5267], ["Si", 0.4997, 0.3327, 0.5256], ["Si", 0.667, 0.6667, 0.5263], ["Si", 0.8328, 0.0003, 0.527], ["Si", 0.6664, 0.167, 0.5271], ["Si", 0.8337, 0.5004, 0.527], ["Si", 0.0003, 0.8334, 0.526], ["Si", 0.9996, 0.3335, 0.5268], ["C", 0.1667, 0.5, 0.5131], ["C", 0.3333, 0.8333, 0.5131], ["C", 0.1667, 1.0, 0.5131], ["C", 0.3333, 0.3333, 0.5131], ["C", 0.5, 0.6667, 0.5131], ["C", 0.5, 0.1667, 0.5131], ["C", 0.6667, 0.5, 0.5131], ["C", 0.8333, 0.8333, 0.5131], ["C", 0.6667, 1.0, 0.5131], ["C", 0.8333, 0.3333, 0.5131], ["C", 0.0, 0.6667, 0.5131], ["C", 0.0, 0.1667, 0.5131], ["Si", 0.1667, 0.5, 0.4731], ["Si", 0.3333, 0.8333, 0.4731], ["Si", 0.1667, 1.0, 0.4731], ["Si", 0.3333, 0.3333, 0.4731], ["Si", 0.5, 0.6667, 0.4731], ["Si", 0.5, 0.1667, 0.4731], ["Si", 0.6667, 0.5, 0.4731], ["Si", 0.8333, 0.8333, 0.4731], ["Si", 0.6667, 1.0, 0.4731], ["Si", 0.8333, 0.3333, 0.4731], ["Si", 0.0, 0.6667, 0.4731], ["Si", 0.0, 0.1667, 0.4731], ["C", 0.1667, 0.6667, 0.4597], ["C", 0.3333, 0.0, 0.4597], ["C", 0.1667, 0.1667, 0.4597], ["C", 0.3333, 0.5, 0.4597], ["C", 0.5, 0.8333, 0.4597], ["C", 0.5, 0.3333, 0.4597], ["C", 0.6667, 0.6667, 0.4597], ["C", 0.8333, 0.0, 0.4597], ["C", 0.6667, 0.1667, 0.4597], ["C", 0.8333, 0.5, 0.4597], ["C", 0.0, 0.8333, 0.4597], ["C", 0.0, 0.3333, 0.4597], ["Si", 0.1667, 0.6667, 0.4198], ["Si", 0.3333, 0.0, 0.4198], ["Si", 0.1667, 0.1667, 0.4198], ["Si", 0.3333, 0.5, 0.4198], ["Si", 0.5, 0.8333, 0.4198], ["Si", 0.5, 0.3333, 0.4198], ["Si", 0.6667, 0.6667, 0.4198], ["Si", 0.8333, 0.0, 0.4198], ["Si", 0.6667, 0.1667, 0.4198], ["Si", 0.8333, 0.5, 0.4198], ["Si", 0.0, 0.8333, 0.4198], ["Si", 0.0, 0.3333, 0.4198], ["C", 1.0, 0.5, 0.4066], ["C", 0.1667, 0.8333, 0.4066], ["C", 0.0, 0.0, 0.4066], ["C", 0.1667, 0.3333, 0.4066], ["C", 0.3333, 0.6667, 0.4066], ["C", 0.3333, 0.1667, 0.4066], ["C", 0.5, 0.5, 0.4066], ["C", 0.6667, 0.8333, 0.4066], ["C", 0.5, 1.0, 0.4066], ["C", 0.6667, 0.3333, 0.4066], ["C", 0.8333, 0.6667, 0.4066], ["C", 0.8333, 0.1667, 0.4066], ["Si", 1.0, 0.5, 0.3666], ["Si", 0.1667, 0.8333, 0.3666], ["Si", 0.0, 0.0, 0.3666], ["Si", 0.1667, 0.3333, 0.3666], ["Si", 0.3333, 0.6667, 0.3666], ["Si", 0.3333, 0.1667, 0.3666], ["Si", 0.5, 0.5, 0.3666], ["Si", 0.6667, 0.8333, 0.3666], ["Si", 0.5, 1.0, 0.3666], ["Si", 0.6667, 0.3333, 0.3666], ["Si", 0.8333, 0.6667, 0.3666], ["Si", 0.8333, 0.1667, 0.3666], ["C", 0.1667, 0.6667, 0.3532], ["C", 0.3333, 0.0, 0.3532], ["C", 0.1667, 0.1667, 0.3532], ["C", 0.3333, 0.5, 0.3532], ["C", 0.5, 0.8333, 0.3532], ["C", 0.5, 0.3333, 0.3532], ["C", 0.6667, 0.6667, 0.3532], ["C", 0.8333, 0.0, 0.3532], ["C", 0.6667, 0.1667, 0.3532], ["C", 0.8333, 0.5, 0.3532], ["C", 0.0, 0.8333, 0.3532], ["C", 0.0, 0.3333, 0.3532], ["H", 0.1667, 0.6667, 0.3306], ["H", 0.3333, 0.0, 0.3306], ["H", 0.1667, 0.1667, 0.3306], ["H", 0.3333, 0.5, 0.3306], ["H", 0.5, 0.8333, 0.3306], ["H", 0.5, 0.3333, 0.3306], ["H", 0.6667, 0.6667, 0.3306], ["H", 0.8333, 0.0, 0.3306], ["H", 0.6667, 0.1667, 0.3306], ["H", 0.8333, 0.5, 0.3306], ["H", 0.0, 0.8333, 0.3306], ["H", 0.0, 0.3333, 0.3306], ["Si", 0.0016, 0.4994, 0.9996], ["Si", 0.1637, 0.8327, 0.9999], ["Si", 0.0005, 0.9996, 0.0002], ["Si", 0.1655, 0.3345, 0.9997], ["Si", 0.3348, 0.6698, 0.9999], ["Si", 0.3361, 0.1702, 1.0], ["Si", 0.503, 0.4998, 0.0006], ["Si", 0.6649, 0.8304, 0.0005], ["Si", 0.5023, 0.9994, 0.0], ["Si", 0.6655, 0.3306, 1.0], ["Si", 0.8339, 0.6695, 0.0002], ["Si", 0.8343, 0.1688, 0.0003], ["C", 0.1665, 0.6672, 0.0129], ["C", 0.3338, 0.0001, 0.012], ["C", 0.1673, 0.1679, 0.0126], ["C", 0.3346, 0.5009, 0.0123], ["C", 0.5008, 0.834, 0.0139], ["C", 0.5018, 0.334, 0.014], ["C", 0.6674, 0.6663, 0.014], ["C", 0.8332, 0.0002, 0.0125], ["C", 0.6669, 0.1662, 0.0136], ["C", 0.8337, 0.5003, 0.0119], ["C", 0.9997, 0.8337, 0.0141], ["C", 0.0003, 0.3338, 0.0138], ["Si", 0.1664, 0.6666, 0.0529], ["Si", 0.3333, 0.9998, 0.0527], ["Si", 0.1667, 0.1669, 0.0529], ["Si", 0.3335, 0.5001, 0.0528], ["Si", 0.5001, 0.8335, 0.0534], ["Si", 0.5004, 0.3334, 0.0534], ["Si", 0.6668, 0.6665, 0.0535], ["Si", 0.8332, 1.0, 0.0529], ["Si", 0.6665, 0.1664, 0.0533], ["Si", 0.8334, 0.5, 0.0527], ["Si", 0.9998, 0.8332, 0.0534], ["Si", 0.0, 0.3334, 0.0533], ["C", 0.1667, 0.5, 0.0664], ["C", 0.3333, 0.8333, 0.0664], ["C", 0.1667, 1.0, 0.0664], ["C", 0.3333, 0.3333, 0.0664], ["C", 0.5, 0.6667, 0.0664], ["C", 0.5, 0.1667, 0.0664], ["C", 0.6667, 0.5, 0.0664], ["C", 0.8333, 0.8333, 0.0664], ["C", 0.6667, 1.0, 0.0664], ["C", 0.8333, 0.3333, 0.0664], ["C", 0.0, 0.6667, 0.0664], ["C", 0.0, 0.1667, 0.0664], ["Si", 0.1667, 0.5, 0.1065], ["Si", 0.3333, 0.8333, 0.1065], ["Si", 0.1667, 1.0, 0.1065], ["Si", 0.3333, 0.3333, 0.1065], ["Si", 0.5, 0.6667, 0.1065], ["Si", 0.5, 0.1667, 0.1065], ["Si", 0.6667, 0.5, 0.1065], ["Si", 0.8333, 0.8333, 0.1065], ["Si", 0.6667, 1.0, 0.1065], ["Si", 0.8333, 0.3333, 0.1065], ["Si", 0.0, 0.6667, 0.1065], ["Si", 0.0, 0.1667, 0.1065], ["C", 0.1667, 0.6667, 0.1198], ["C", 0.3333, 0.0, 0.1198], ["C", 0.1667, 0.1667, 0.1198], ["C", 0.3333, 0.5, 0.1198], ["C", 0.5, 0.8333, 0.1198], ["C", 0.5, 0.3333, 0.1198], ["C", 0.6667, 0.6667, 0.1198], ["C", 0.8333, 0.0, 0.1198], ["C", 0.6667, 0.1667, 0.1198], ["C", 0.8333, 0.5, 0.1198], ["C", 0.0, 0.8333, 0.1198], ["C", 0.0, 0.3333, 0.1198], ["Si", 0.1667, 0.6667, 0.1598], ["Si", 0.3333, 0.0, 0.1598], ["Si", 0.1667, 0.1667, 0.1598], ["Si", 0.3333, 0.5, 0.1598], ["Si", 0.5, 0.8333, 0.1598], ["Si", 0.5, 0.3333, 0.1598], ["Si", 0.6667, 0.6667, 0.1598], ["Si", 0.8333, 0.0, 0.1598], ["Si", 0.6667, 0.1667, 0.1598], ["Si", 0.8333, 0.5, 0.1598], ["Si", 0.0, 0.8333, 0.1598], ["Si", 0.0, 0.3333, 0.1598], ["C", 1.0, 0.5, 0.173], ["C", 0.1667, 0.8333, 0.173], ["C", 0.0, 0.0, 0.173], ["C", 0.1667, 0.3333, 0.173], ["C", 0.3333, 0.6667, 0.173], ["C", 0.3333, 0.1667, 0.173], ["C", 0.5, 0.5, 0.173], ["C", 0.6667, 0.8333, 0.173], ["C", 0.5, 1.0, 0.173], ["C", 0.6667, 0.3333, 0.173], ["C", 0.8333, 0.6667, 0.173], ["C", 0.8333, 0.1667, 0.173], ["Si", 1.0, 0.5, 0.213], ["Si", 0.1667, 0.8333, 0.213], ["Si", 0.0, 0.0, 0.213], ["Si", 0.1667, 0.3333, 0.213], ["Si", 0.3333, 0.6667, 0.213], ["Si", 0.3333, 0.1667, 0.213], ["Si", 0.5, 0.5, 0.213], ["Si", 0.6667, 0.8333, 0.213], ["Si", 0.5, 1.0, 0.213], ["Si", 0.6667, 0.3333, 0.213], ["Si", 0.8333, 0.6667, 0.213], ["Si", 0.8333, 0.1667, 0.213], ["C", 0.1667, 0.6667, 0.2263], ["C", 0.3333, 0.0, 0.2263], ["C", 0.1667, 0.1667, 0.2263], ["C", 0.3333, 0.5, 0.2263], ["C", 0.5, 0.8333, 0.2263], ["C", 0.5, 0.3333, 0.2263], ["C", 0.6667, 0.6667, 0.2263], ["C", 0.8333, 0.0, 0.2263], ["C", 0.6667, 0.1667, 0.2263], ["C", 0.8333, 0.5, 0.2263], ["C", 0.0, 0.8333, 0.2263], ["C", 0.0, 0.3333, 0.2263], ["H", 0.1667, 0.6667, 0.249], ["H", 0.3333, 0.0, 0.249], ["H", 0.1667, 0.1667, 0.249], ["H", 0.3333, 0.5, 0.249], ["H", 0.5, 0.8333, 0.249], ["H", 0.5, 0.3333, 0.249], ["H", 0.6667, 0.6667, 0.249], ["H", 0.8333, 0.0, 0.249], ["H", 0.6667, 0.1667, 0.249], ["H", 0.8333, 0.5, 0.249], ["H", 0.0, 0.8333, 0.249], ["H", 0.0, 0.3333, 0.249], ["O", 0.7881, 0.3274, 0.6634], ["O", 0.178, 0.8492, 0.8619], ["Nb", 0.1145, 0.6928, 0.6855], ["Nb", 0.3516, 0.9899, 0.6439], ["O", 0.1842, 0.01, 0.6557], ["Nb", 0.3896, 0.7315, 0.7792], ["O", 0.1544, 0.3415, 0.9652], ["O", 0.4626, 0.0031, 0.8601], ["O", 0.0666, 0.5077, 0.6834], ["O", 0.4436, 0.1275, 0.8078], ["O", 0.3955, 0.9234, 0.7641], ["Ta", 0.4979, 0.1467, 0.7691], ["O", 0.2951, 0.1458, 0.862], ["O", 0.8401, 0.1919, 0.6161], ["O", 0.8346, 0.8119, 0.9193], ["O", 0.5164, 0.1199, 0.727], ["O", 0.6521, 0.8057, 0.6157], ["O", 0.6435, 0.3515, 0.6139], ["O", 0.4506, 0.9584, 0.6775], ["Ta", 0.6657, 0.6734, 0.9377], ["O", 0.8894, 0.0335, 0.7568], ["O", 0.1358, 0.9985, 0.9138], ["O", 0.6592, 0.0021, 0.8236], ["O", 0.3114, 0.3021, 0.6557], ["O", 0.835, 0.1834, 0.9656], ["Nb", 0.3157, 0.0254, 0.8402], ["O", 0.4757, 0.4812, 0.6112], ["Nb", 0.4494, 0.9338, 0.7154], ["Nb", 0.0151, 0.6941, 0.8755], ["O", 0.3829, 0.6781, 0.8652], ["O", 0.6353, 0.5002, 0.9199], ["O", 0.3542, 0.1921, 0.9658], ["O", 0.9989, 0.4928, 0.6162], ["Nb", 0.6852, 0.1684, 0.9368], ["O", 0.0085, 0.4904, 0.9649], ["O", 0.0007, 0.0389, 0.8663], ["O", 0.3377, 0.2935, 0.914], ["Ta", 0.1213, 0.1675, 0.6445], ["Ta", 0.8516, 0.8842, 0.8493], ["O", 0.5903, 0.5327, 0.6568], ["O", 0.3495, 0.1681, 0.6133], ["O", 0.1983, 0.2219, 0.8153], ["Ta", 0.0164, 0.8569, 0.9399], ["O", 0.1569, 0.4943, 0.9099], ["Nb", 0.1582, 0.171, 0.8948], ["Nb", 0.4894, 0.3211, 0.9375], ["O", 0.0153, 0.8517, 0.7544], ["O", 0.6108, 0.894, 0.7134], ["Nb", 0.5222, 0.8741, 0.8496], ["O", 0.1628, 0.8586, 0.6141], ["Nb", 0.0761, 0.0598, 0.7462], ["O", 0.6376, 0.9975, 0.919], ["O", 0.9289, 0.9555, 0.6579], ["O", 0.3585, 0.6501, 0.6152], ["Ta", 0.1775, 0.8594, 0.7712], ["Ta", 0.4616, 0.8222, 0.9364], ["Nb", 0.5205, 0.689, 0.7142], ["O", 0.3754, 0.7028, 0.7325], ["Ta", 0.1499, 0.3361, 0.7989], ["O", 0.6772, 0.8485, 0.8652], ["Nb", 0.0375, 0.3729, 0.9377], ["O", 0.3414, 0.6881, 0.9658], ["O", 0.1982, 0.2776, 0.7588], ["O", 0.3497, 0.5246, 0.7799], ["O", 0.0041, 0.6977, 0.9136], ["O", 0.1777, 0.4756, 0.8267], ["O", 0.8345, 0.6877, 0.9653], ["O", 0.9445, 0.2242, 0.7973], ["O", 0.0204, 0.2392, 0.6641], ["O", 0.0391, 0.2031, 0.9168], ["O", 0.8529, 0.7035, 0.6142], ["Nb", 0.5028, 0.3438, 0.6411], ["O", 0.5177, 0.9978, 0.965], ["O", 0.0024, 0.9883, 0.9657], ["O", 0.5917, 0.853, 0.7755], ["O", 0.237, 0.7776, 0.6559], ["O", 0.1872, 0.6836, 0.7747], ["O", 0.3787, 0.459, 0.7138], ["O", 0.1432, 0.8314, 0.9654], ["O", 0.0312, 0.5367, 0.8647], ["O", 0.2088, 0.345, 0.871], ["O", 0.9576, 0.7128, 0.672], ["O", 0.4794, 0.6892, 0.6731], ["O", 0.8705, 0.7185, 0.8555], ["Nb", 0.2036, 0.512, 0.8675], ["Ta", 0.9884, 0.842, 0.6413], ["O", 0.6735, 0.1459, 0.7746], ["O", 0.4715, 0.9861, 0.6145], ["O", 0.4774, 0.1805, 0.6601], ["O", 0.8462, 0.9268, 0.8116], ["O", 0.521, 0.6936, 0.9193], ["Ta", 0.7722, 0.0397, 0.7877], ["Nb", 0.511, 0.6484, 0.6367], ["Nb", 0.9336, 0.3425, 0.6457], ["O", 0.2293, 0.8224, 0.7161], ["O", 0.6529, 0.3119, 0.9652], ["O", 0.0935, 0.079, 0.7105], ["O", 0.032, 0.016, 0.6121], ["O", 0.5839, 0.6209, 0.7447], ["Ta", 0.4068, 0.427, 0.7505], ["O", 0.5414, 0.1992, 0.9184], ["O", 0.1493, 0.302, 0.6136], ["O", 0.8519, 0.3085, 0.9183], ["O", 0.5091, 0.3307, 0.7602], ["O", 0.3987, 0.784, 0.8167], ["O", 0.6509, 0.8096, 0.9661], ["O", 0.1724, 0.9044, 0.8087], ["O", 0.3343, 0.8172, 0.9129], ["O", 0.2712, 0.0647, 0.7592], ["O", 0.5223, 0.4991, 0.9658]]}, "definitions": "The barrier for holes is the channel's valence edge less the insulator's, and that for electrons is the insulator's conduction edge less the channel's. By our own rule, the glass's valence edge passes over one filled level for every 20 anions, which in oxides usually puts it 0.2 to 0.7 eV under the highest, and with nitrogen can put it further. Its conduction edge passes over up to as many empty levels that are spread over fewer than ten atoms.", "run_times": ["r²SCAN and HSE06 on the channel's crystal (8 atoms): 8 s on 16 vCPUs (Intel Xeon).", "melt, quench and vibrations of the glass with PET-MAD, 6 runs (98 atoms): 1,903 to 2,252 s each on 4 vCPUs (AMD EPYC).", "r²SCAN relaxation of the glass in the DFT code, 6 runs (98 atoms): 242 to 1,054 s each on 16 vCPUs (AMD EPYC, Intel Xeon).", "levels of the glass in the DFT code, once with HSE06 and twice with dielectric-dependent PBE0, 6 runs (98 atoms): 221 to 472 s each on 16 vCPUs (AMD EPYC, Intel Xeon).", "melt and quench of the insulator on the channel with PET-MAD, 10 runs (278 atoms): 1,050 to 1,854 s each on 16 vCPUs (AMD EPYC).", "r²SCAN relaxation of the stack in the DFT code, 10 runs (374 atoms): 316 to 872 s each on 16 vCPUs (Intel Xeon)."]}